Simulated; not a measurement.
{"formula": "Ba3Al2Sn2", "space_group": "Immm", "property": "phonon-limited electrical resistivity", "method": {"name": "Harmonic phonons and their coupling to the electrons by linear response in PBEsol, with spin–orbit coupling, and then the Boltzmann equation, whose result our own script scales to the converged plasma energy", "program": "dft", "known_error": "In our tests on 16 heavy metals it gave 0.6 to 1.3 times the measured resistivities, and typically 0.85 times."}, "notes": ["The mesh of phonons stands for a supercell 14 Å wide. The electrons' smearing of 0.4 eV, with which the phonons were calculated, can hide a weak charge-density wave. For the sums over the Fermi surface, the phonons and their coupling were interpolated onto a much denser mesh.", "The resistivity that is given without an axis is the inverse of the conductivity's mean over directions, the mean free path is a mean too, and the plasma energy a root mean square.", "In our tests on 19 superconductors, which were without spin–orbit coupling, λ in PBEsol missed the value inferred from experiment by a factor of 1.4 on average.", "It's in PBEsol since the DFT code's linear response in r²SCAN doesn't take spin–orbit coupling."], "caution": "Some of these results are doubtful; see the notes after them.", "structure": {"cell": {"a": 4.614, "b": 5.286, "c": 20.721}, "sites": [["Ba", "2a", 0, 0, 0], ["Ba", "4j", 0.5, 0, 0.182], ["Al", "4i", 0, 0, 0.4385], ["Sn", "4j", 0.5, 0, 0.3644]], "relaxed_in": "r²SCAN", "starting_structure": "a measured one from the Crystallography Open Database"}, "values": {"resistivity_300K_microohm_cm": 89, "resistivity_by_axis_300K_microohm_cm": {"a": 45, "b": 100, "c": 680}, "resistivity_rise_300K_percent_per_K": 0.35, "resistivity_77K_microohm_cm": 18, "resistivity_of_8nm_wire_along_best_of_three_axes_300K_microohm_cm": null, "current_weighted_mean_free_path_300K_nm": 5.3, "drude_lifetime_300K_fs": 13, "electronic_thermal_conductivity_by_wiedemann_franz_300K_W_per_m_K": 8.2, "plasma_energy_eV": 2.1, "plasma_energy_by_axis_eV": {"a": 2.8, "b": 2.0, "c": 0.73}, "root_mean_square_fermi_speed_1e6_m_per_s": 0.37, "states_of_both_spins_at_fermi_level_per_eV_per_atom": 0.42, "electron_phonon_coupling_lambda": 0.32, "transport_electron_phonon_coupling": 0.33, "phonon_energy_below_which_half_of_the_transport_coupling_lies_meV": 11, "phonon_energy_below_which_half_of_the_resistivity_at_77K_lies_meV": 9.8}, "ground_state": {"method": "r²SCAN", "program": "dft", "energy_above_hull_meV_per_atom": 0, "magnetic_order": "none"}, "notes_on_the_results": {"notes": ["The values aren't for the structure given, but for the one to which it relaxes again in PBEsol without spin–orbit coupling, where its volume is 4.4% smaller.", "In μΩ cm, the resistivity is 1207 times the transport coupling, λ_tr, over the square of the plasma energy in eV, times 0.98 for how fully 300 K excites the phonons, and times 0.98 for the rest: the current favours the states that scatter least, and the bands change within kT of the Fermi level. The rise with temperature and the value at 77 K are by Ziman's formula, which at 77 K lay 10 to 80% above the full Boltzmann equation in our tests.", "A square wire 8 nm wide along a, the best of three directions at right angles, would have 59.3 μΩ cm, if its walls scatter every electron diffusely. That isn't converged, so it isn't among the values.", "The mean free path isn't scaled to the converged plasma energy, and its convergence with the mesh for the Fermi surface wasn't checked. With an eighth of the points on the mesh for the Fermi surface, the resistivity comes out within 1%, and changes by up to 8% along single directions, and the wire's differs by 30%. That is usually mostly the coarser mesh's own error, and no error bar. The full mesh's density of states is within 3% of the converged one. The phonons' own mesh wasn't refined. The phonons were calculated directly at none of the wavevectors that would double the primitive cell, so an instability there could be missed."]}, "run_times": {"this_property": ["PBEsol single point, 2 runs (7 atoms): 10 s (48 k-points) and 21 s (392 k-points) on 4 vCPUs (AMD EPYC).", "PBEsol relaxation (7 atoms, 160 k-points, 6 steps): 25 s on 4 vCPUs (AMD EPYC).", "PBEsol+SOC DFPT electron–phonon coupling with its ground state, Boltzmann resistivity and Eliashberg equations (7 atoms, 72 k-points, 9-point q-mesh, 1,944-point fine k- and q-mesh): 2.6 h on 60 vCPUs (AMD EPYC).", "Together these used 157 vCPU-hours."]}}